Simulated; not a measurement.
{"formula": "GeMoO4", "space_group": "I4_1md", "property": "a calculation that gave no result", "of": {"calculation": "magnetocrystalline anisotropy", "settings": {"functional": "r2SCAN", "self-consistent": false}}, "method": {"name": "magnetocrystalline anisotropy, for the crystal as relaxed in r²SCAN+U (U = 2.7 eV on Mo)", "program": "dft"}, "notes": ["The remaining notes are on the crystal's structure and ground state.", "The gap in r²SCAN+U may be too narrow, but a U on Mo or W can also open a gap in a crystal that is really a metal.", "r²SCAN+U can choose the wrong magnetic order, or give one to a crystal that really has none."], "structure": {"cell": {"a": 6.404, "c": 6.113}, "sites": [["Ge", "4a", 0, 0, 0], ["Mo", "4a", 0, 0, 0.4978], ["O", "8b", 0, 0.304, 0.0169], ["O", "8b", 0, 0.3067, 0.485]], "relaxed_in": "r²SCAN+U (U = 2.7 eV on Mo)", "starting_structure": "a calculated one from the Alexandria database"}, "ground_state": {"method": "r²SCAN+U", "program": "dft", "energy_above_hull_meV_per_atom": 32, "magnetic_order": "ferromagnetic"}, "notes_on_the_results": {"notes": ["The anisotropy is not settled, since r²SCAN loses the gap that the crystal has in its ground state; and since the spins' response to spin–orbit coupling could not be solved in second variation. The finest k-mesh has 343 points, with a smearing of 0.1 eV.", "The remaining notes are on the crystal's structure and ground state.", "The gap depends on the magnetic order: on the k-points of the final runs in r²SCAN+U, an order with opposed spins at +10.7 meV per Mo has a gap about 0.5 eV wider than the given order's."]}, "run_times": {"this_calculation": ["r²SCAN single point with force-theorem magnetic anisotropy, stopped by an error (12 atoms, 5×5×5 k-mesh, spin-polarised): 15 s on 16 vCPUs (Intel Xeon).", "r²SCAN single point, 2 runs (12 atoms, spin-polarised): 22 s (5×5×5 k-mesh) and 37 s (7×7×7 k-mesh) on 4 vCPUs (AMD EPYC).", "pymatgen, Ewald sums of magnetic dipoles: 1 s on 4 vCPUs (AMD EPYC).", "Together these used 8.0 vCPU-minutes."]}}